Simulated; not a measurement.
{"fragment": "TiBr4", "formula": "TiBr4", "face": "C54-TiSi₂(131)", "about": "Part of a network of reactions for the thermal atomic layer deposition of TiSi2 on itself. The slab was cut from the crystal at rev-vdW-DF2's lattice (a = 4.805, b = 8.267, c = 8.541 Å), and is 7.5 Å thick, with its lowest 50% of atoms held and Si and Ti outermost. In rev-vdW-DF2 its surface energy is 10% above that of the lowest face that was tried, (111), at chemical potentials midway between those of the film's equilibria with its two neighbouring solids. In rev-vdW-DF2's tests of this slab with Cl, CO and an adatom, a finer k-mesh than the energies' moved an energy of adsorption by up to 0.01 eV (0.8%), a wider cell (where the site was the same) by 0.008 eV (0.5%), and more held layers by 0.01 eV (0.7%), where the percentages are of those energies' mean size. By rev-vdW-DF2's static energies this ending would take up more Si even at the film's Si-poor limit, so a lone fragment here binds to a face that would probably be partly covered. The film is taken to be this form of the crystal, though it may grow in another, or be amorphous.", "method": "Plane-wave PAW DFT. rev-vdW-DF2 made the structures and vibrations, from starts that learned potentials proposed, and r²SCAN+rVV10, optB88-vdW and RPBE are single points on those structures. optB88-vdW is close kin to rev-vdW-DF2, so their agreement shows little, and RPBE has no dispersion, so it binds large fragments too weakly. A star marks what is adsorbed. Each fragment is alone in its cell on a clean face, where a film that grows is crowded and rough. Energies are electronic, with no zero-point energy unless they say so. The slab is Ti24Si48, with its lowest 36 atoms held, in a cell of 1.11 nm² by 22.5 Å, with a dipole correction. Its k-mesh is 2×2 shifted for structures and 3×3 shifted for energies, which are extrapolated from a Gaussian smearing of 0.2 eV. Each energy had a search for lower electronic states. rev-vdW-DF2's also tested for a magnet, and the other methods have spin only where it found one. Free molecules and solids were relaxed in rev-vdW-DF2 too, in cells and meshes of their own, and each method has one cutoff for them and the slab. Atoms count as bonded within 1.22 times the sum of their covalent radii plus 0.1 Å, and hollows of different stacking aren't told apart. Wavenumbers are with the slab held still, so by the reduced mass the stretch of a bond to one of its atoms is too low, by up to about half where that atom is much the lighter.", "search": "The learned potential PET-MAD relaxed 112 starts, which were made by bringing the free molecule down onto the face, and as that could put its centre on the slab, 72 more that were docked. It then tried 96 changes to the lowest. Another learned potential relaxed 144 more starts. DFT relaxed 4 of the proposed structures.", "known_errors": ["Against 9 binding energies of H, O and small molecules on Ru, Rh and Ir, derived from measurements, the mean absolute error was 0.33 eV (29% of the mean size) in rev-vdW-DF2, 0.49 (43%) in r²SCAN+rVV10, 0.33 (29%) in optB88-vdW and 0.29 (25%) in RPBE. In rev-vdW-DF2, all of them were too strong. RPBE's error is mostly that of NH₃ and two alkanes, which it binds too weakly or not at all. In rev-vdW-DF2, 7 differences between them of over 0.2 eV (0.61 on average) were 25% off, and 100% had the right sign. So rev-vdW-DF2 missed our pass mark (0.2 eV and 25%, with differences under 50% off and 85% right in sign). Trends between faces are barely tested. No measured case had a halogen, a precursor or a large ligand, or was on Mo or a compound.", "In all 26 whole reactions that were checked against tabulated enthalpies (of metal halides, carbonyls and RuO₄), all four methods put the way from the gaseous precursor to the film too far uphill, by a mean 1.6 to 1.9 eV a molecule (47% to 57% of the mean size). Their spread doesn't show this error, and how it's shared among the steps is unknown.", "A random 75 early fragments were searched again, about three times as hard and from another seed. In rev-vdW-DF2 that found a state over 0.1 eV lower (3% of a mean formation energy) in 6 of them, by at most 0.8 eV. The larger ones among them had had about 50 to 65 starts on PET-MAD, where later ones have 112."], "first_starts_that_became_something_else_on_PET-MAD": {"TiBr3* + Br*": 63, "TiBr2* + 2 Br*": 2}, "adsorption_energy_eV": {"reaction": "TiBr4(g) → TiBr4*", "rev-vdW-DF2": -3.56, "r²SCAN+rVV10": -3.77, "optB88-vdW": -3.51, "RPBE": -1.71, "range": "2.06 eV, 66% of their mean size (0.26 eV without RPBE)", "signs": "agree"}, "formation_energy_eV": {"reaction": "Ti(solid) + 4 HBr(g) → TiBr4* + 2 H2(g)", "rev-vdW-DF2": -8.45, "r²SCAN+rVV10": -8.94, "optB88-vdW": -8.67, "RPBE": -6.47, "range": "2.47 eV, 30% of their mean size (0.49 eV without RPBE)", "signs": "agree"}, "desorption": {"about": "Whole, by detailed balance with an ideal gas, assuming that every collision sticks with no barrier, on 15 sites a nm². It may react sooner. The adsorbate's atoms vibrate harmonically on a rigid slab, with imaginary modes and those under 50 cm⁻¹ raised to that, which understates the entropy of what is loosely bound.", "°C": [200, 300, 400], "rev-vdW-DF2_zero_point_change_on_adsorbing_eV": 0.01, "free_energy_of_adsorption_at_10_Pa_eV": {"rev-vdW-DF2": [-2.19, -1.92, -1.65], "r²SCAN+rVV10": [-2.4, -2.13, -1.86], "optB88-vdW": [-2.14, -1.87, -1.6], "RPBE": [-0.34, -0.07, 0.2]}, "log10_rate_constant_per_s": {"rev-vdW-DF2": [-19.7, -13.3, -8.8], "r²SCAN+rVV10": [-22.0, -15.2, -10.4], "optB88-vdW": [-19.2, -12.9, -8.4], "RPBE": [0.0, 3.0, 5.0], "range": [22.0, 18.2, 15.4], "range_without_RPBE": [2.8, 2.3, 2.0]}}, "in_rev-vdW-DF2": {"bonded": "Ti to 2 Si and 3 Ti; Br to 1 Ti (×3); Br to 1 Si and 1 Ti", "bonds_to_the_slab_Å": {"Ti1–Si(s)": [2.49, 2.56], "Ti1–Ti(s)": [3.05, 3.09, 3.37], "Br2–Ti(s)": [2.73], "Br3–Si(s)": [2.7], "Br3–Ti(s)": [2.8], "Br4–Ti(s)": [2.54], "Br5–Ti(s)": [2.56]}, "own_bonds_Å": {"Ti1–Br2": 2.51, "Ti1–Br3": 2.91, "Ti1–Br4": 2.61, "Ti1–Br5": 2.54}, "bader_charge_e": -0.92, "bader_charges_e": {"Ti1": 1.37, "Br2": -0.57, "Br3": -0.55, "Br4": -0.59, "Br5": -0.58}, "work_function_eV": {"clean": 4.38, "with_it": 4.65}, "d_band_centre_of_the_bonded_atoms_when_clean_eV": 1.09, "largest_move_of_a_slab_atom_Å": 0.4, "wavenumbers_cm-1": "40 51 53 76 84 94 99 108 113 126 142 154 199 270 283", "poses_and_their_eV_above_it_on_the_structures_mesh": [["Ti to 2 Si and 3 Ti; Br to 1 Ti (×3); Br to 1 Si and 1 Ti", 0.0], ["Ti to 3 Si and 2 Ti; Br to 1 Ti (×2); Br to 2 Ti", 0.15]], "structure_Å": "Ti1 0.00 0.00 1.69; Br2 2.36 -0.72 2.15; Br3 -0.54 -2.85 1.95; Br4 0.67 2.38 2.54; Br5 -2.40 0.14 2.50; Si(s) -0.48 0.97 -0.63; Ti(s) 2.09 -0.23 -0.52; Ti(s) 1.14 2.73 0.07; Ti(s) -2.56 -0.40 0.00; Si(s) -0.12 -1.46 -0.33; Ti(s) -1.58 -3.49 -0.57"}, "doubts": ["Some of these results are doubtful; see the notes after them."], "notes_on_the_results": {"doubts": ["In DFT 1 of its 4 starts didn't stay whole, and the lowest of those became TiBr3* + Br*, so this minimum may be a high and short-lived one, whose energy is no guide to how strongly the face binds it."]}, "run_times": ["a search for a fragment's poses with the learned potential PET-MAD (77 atoms): 963 s on 16 vCPUs (AMD EPYC).", "relaxations with a learned potential, and not DFT (77 atoms): 31 s on one shared H100.", "rev-vdW-DF2 relaxation of a slab, 5 runs (72 to 77 atoms): 31 to 483 s each on 16 vCPUs (AMD EPYC, Intel Xeon).", "rev-vdW-DF2 single point on a slab, with a search for lower electronic states, 3 runs (72 to 77 atoms): 17 to 224 s each on 16 vCPUs (AMD EPYC, Intel Xeon).", "r²SCAN+rVV10 single point on a slab, with a search for lower electronic states, 2 runs (72 to 77 atoms): 97 s each on 16 vCPUs (AMD EPYC, Intel Xeon).", "optB88-vdW single point on a slab, with a search for lower electronic states, 2 runs (72 to 77 atoms): 35 to 41 s each on 16 vCPUs (AMD EPYC).", "RPBE single point on a slab, with a search for lower electronic states, 2 runs (72 to 77 atoms): 38 to 49 s each on 16 vCPUs (Intel Xeon).", "rev-vdW-DF2 force constants of an adsorbate by finite differences in the DFT code (77 atoms): 399 s on 16 vCPUs (AMD EPYC)."]}